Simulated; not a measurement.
{"formula": "Sr4OF6", "space_group": "P4_2/nmc", "property": "infrared spectrum", "method": {"name": "r²SCAN, from the harmonic vibrations at Γ and the Born charges", "program": "dft", "known_error": "In our tests of r²SCAN on 200 measured infrared and Raman lines of 41 crystals, half of the frequencies were within 1.6% and nine in ten within 7%, soft ones worst, but no intensity was compared with a measurement."}, "notes": ["By symmetry, the optical modes are 4A1g + 6B1g + 2B2g + 9Eg, seen in Raman spectra alone; 5A2u + 8Eu, seen in infrared spectra alone; and 2A1u + 3A2g + 3B1u + 4B2u, seen in neither.", "Only a few kinds of bond are examined in naming a mode's motion, so it may also stretch others.", "The lines are at their harmonic, transverse frequencies. Stability away from Γ wasn't calculated. Intensities are areas, averaged over directions and for a mole of the formula as it's written. A relative one has the largest as 100, and is null where symmetry forbids the line. Brackets give the direction of the field that is absorbed. Only the main shares of the kinetic energy are given.", "The remaining notes are on the crystal's structure and ground state.", "The gap of a halide in r²SCAN is typically 25 to 35% too narrow, by our tests."], "structure": {"origin_choice": 2, "cell": {"a": 8.14, "c": 5.828}, "sites": [["Sr", "8g", 0.25, 0.0051, 0.046], ["O", "2a", 0.75, 0.25, 0.75], ["F", "4d", 0.25, 0.25, 0.2927], ["F", "8f", 0.5306, 0.4694, 0.25]], "relaxed_in": "r²SCAN", "starting_structure": "a calculated one from the Open Quantum Materials Database"}, "values": {"infrared_active_lines": 13, "strongest_line_cm-1": 238, "its_intensity_km_per_mol": 731, "total_intensity_km_per_mol": 2898, "highest_polar_longitudinal_frequency_cm-1": 461, "lines": [{"frequency_cm-1": 86, "symmetry": "B1u", "relative_intensity": null, "raman_active": false, "kinetic_energy": "Sr 92%"}, {"frequency_cm-1": 90, "symmetry": "A1u", "relative_intensity": null, "raman_active": false, "kinetic_energy": "Sr 83%, F 17%"}, {"frequency_cm-1": 93, "symmetry": "Eg", "relative_intensity": null, "raman_active": true, "kinetic_energy": "Sr 86%"}, {"frequency_cm-1": 109, "symmetry": "Eu (⊥ c)", "relative_intensity": 0, "raman_active": false, "kinetic_energy": "Sr 79%, F 21%"}, {"frequency_cm-1": 113, "symmetry": "A1g", "relative_intensity": null, "raman_active": true, "kinetic_energy": "Sr 81%, F 19%"}, {"frequency_cm-1": 114, "symmetry": "A2g", "relative_intensity": null, "raman_active": false, "kinetic_energy": "Sr 97%"}, {"frequency_cm-1": 127, "symmetry": "B1g", "relative_intensity": null, "raman_active": true, "kinetic_energy": "Sr 87%"}, {"frequency_cm-1": 130, "symmetry": "Eg", "relative_intensity": null, "raman_active": true, "kinetic_energy": "Sr 91%"}, {"frequency_cm-1": 132, "symmetry": "Eu (⊥ c)", "relative_intensity": 10, "raman_active": false, "kinetic_energy": "Sr 76%, F 23%"}, {"frequency_cm-1": 143, "symmetry": "B1g", "relative_intensity": null, "raman_active": true, "kinetic_energy": "Sr 95%"}, {"frequency_cm-1": 158, "symmetry": "A2u (∥ c)", "relative_intensity": 9, "raman_active": false, "kinetic_energy": "Sr 50%, F 49%"}, {"frequency_cm-1": 163, "symmetry": "B2u", "relative_intensity": null, "raman_active": false, "kinetic_energy": "Sr 84%, F 16%"}, {"frequency_cm-1": 163, "symmetry": "Eg", "relative_intensity": null, "raman_active": true, "kinetic_energy": "Sr 91%"}, {"frequency_cm-1": 170, "symmetry": "B1u", "relative_intensity": null, "raman_active": false, "kinetic_energy": "F 99%", "motion": "stretches Sr–F"}, {"frequency_cm-1": 176, "symmetry": "Eu (⊥ c)", "relative_intensity": 7, "raman_active": false, "kinetic_energy": "F 75%, Sr 23%"}, {"frequency_cm-1": 179, "symmetry": "B2g", "relative_intensity": null, "raman_active": true, "kinetic_energy": "F 54%, Sr 46%", "motion": "stretches Sr–F"}, {"frequency_cm-1": 187, "symmetry": "Eg", "relative_intensity": null, "raman_active": true, "kinetic_energy": "F 94%"}, {"frequency_cm-1": 193, "symmetry": "A2u (∥ c)", "relative_intensity": 12, "raman_active": false, "kinetic_energy": "F 54%, Sr 42%"}, {"frequency_cm-1": 193, "symmetry": "Eg", "relative_intensity": null, "raman_active": true, "kinetic_energy": "F 97%", "motion": "stretches Sr–F"}, {"frequency_cm-1": 199, "symmetry": "A1u", "relative_intensity": null, "raman_active": false, "kinetic_energy": "F 83%, Sr 17%", "motion": "stretches Sr–F"}, {"frequency_cm-1": 206, "symmetry": "A1g", "relative_intensity": null, "raman_active": true, "kinetic_energy": "F 96%", "motion": "stretches Sr–F"}, {"frequency_cm-1": 206, "symmetry": "Eu (⊥ c)", "relative_intensity": 74, "raman_active": false, "kinetic_energy": "F 80%, Sr 19%", "motion": "stretches Sr–F"}, {"frequency_cm-1": 206, "symmetry": "B2u", "relative_intensity": null, "raman_active": false, "kinetic_energy": "Sr 90%"}, {"frequency_cm-1": 208, "symmetry": "B2g", "relative_intensity": null, "raman_active": true, "kinetic_energy": "Sr 54%, F 46%"}, {"frequency_cm-1": 208, "symmetry": "A2g", "relative_intensity": null, "raman_active": false, "kinetic_energy": "F 100%", "motion": "stretches Sr–F"}, {"frequency_cm-1": 222, "symmetry": "B1g", "relative_intensity": null, "raman_active": true, "kinetic_energy": "F 98%"}, {"frequency_cm-1": 222, "symmetry": "A1g", "relative_intensity": null, "raman_active": true, "kinetic_energy": "Sr 81%, F 19%"}, {"frequency_cm-1": 238, "symmetry": "Eu (⊥ c)", "relative_intensity": 100, "raman_active": false, "kinetic_energy": "F 81%, Sr 19%", "motion": "stretches Sr–F"}, {"frequency_cm-1": 238, "symmetry": "A2u (∥ c)", "relative_intensity": 50, "raman_active": false, "kinetic_energy": "F 85%", "motion": "stretches Sr–F"}, {"frequency_cm-1": 241, "symmetry": "A1g", "relative_intensity": null, "raman_active": true, "kinetic_energy": "F 67%, Sr 33%", "motion": "stretches Sr–F"}, {"frequency_cm-1": 259, "symmetry": "B1u", "relative_intensity": null, "raman_active": false, "kinetic_energy": "F 92%", "motion": "stretches Sr–F"}, {"frequency_cm-1": 262, "symmetry": "Eu (⊥ c)", "relative_intensity": 2, "raman_active": false, "kinetic_energy": "F 97%", "motion": "stretches Sr–F"}, {"frequency_cm-1": 270, "symmetry": "Eg", "relative_intensity": null, "raman_active": true, "kinetic_energy": "F 97%", "motion": "stretches Sr–F"}, {"frequency_cm-1": 280, "symmetry": "B2u", "relative_intensity": null, "raman_active": false, "kinetic_energy": "F 87%"}, {"frequency_cm-1": 284, "symmetry": "B1g", "relative_intensity": null, "raman_active": true, "kinetic_energy": "F 48%, O 41%"}, {"frequency_cm-1": 285, "symmetry": "Eg", "relative_intensity": null, "raman_active": true, "kinetic_energy": "F 84%", "motion": "stretches Sr–F"}, {"frequency_cm-1": 290, "symmetry": "A2g", "relative_intensity": null, "raman_active": false, "kinetic_energy": "F 98%", "motion": "stretches Sr–F"}, {"frequency_cm-1": 298, "symmetry": "A2u (∥ c)", "relative_intensity": 50, "raman_active": false, "kinetic_energy": "O 49%, F 44%"}, {"frequency_cm-1": 301, "symmetry": "B1g", "relative_intensity": null, "raman_active": true, "kinetic_energy": "F 90%", "motion": "stretches Sr–F"}, {"frequency_cm-1": 313, "symmetry": "Eg", "relative_intensity": null, "raman_active": true, "kinetic_energy": "F 87%", "motion": "stretches Sr–F"}, {"frequency_cm-1": 313, "symmetry": "Eu (⊥ c)", "relative_intensity": 36, "raman_active": false, "kinetic_energy": "F 78%, O 16%", "motion": "stretches Sr–F"}, {"frequency_cm-1": 341, "symmetry": "B2u", "relative_intensity": null, "raman_active": false, "kinetic_energy": "F 87%", "motion": "stretches Sr–F"}, {"frequency_cm-1": 356, "symmetry": "A2u (∥ c)", "relative_intensity": 5, "raman_active": false, "kinetic_energy": "F 45%, O 41%"}, {"frequency_cm-1": 371, "symmetry": "B1g", "relative_intensity": null, "raman_active": true, "kinetic_energy": "F 58%, O 41%"}, {"frequency_cm-1": 407, "symmetry": "Eu (⊥ c)", "relative_intensity": 43, "raman_active": false, "kinetic_energy": "O 76%, F 23%", "motion": "stretches Sr–O"}, {"frequency_cm-1": 420, "symmetry": "Eg", "relative_intensity": null, "raman_active": true, "kinetic_energy": "O 81%", "motion": "stretches Sr–O"}]}, "ground_state": {"method": "r²SCAN", "program": "dft", "energy_above_hull_meV_per_atom": 36, "magnetic_order": "none"}, "notes_on_the_results": {"notes": ["The Born charges, as means over directions and each element's atoms, are 2.34 for Sr, −2.07 for O and −1.22 for F."]}, "run_times": {"this_property": ["r²SCAN DFPT Γ-point phonons, permittivity and Born charges with their ground state (22 atoms, 24 k-points, further k-points of its own for the field's response): 46 s on 16 vCPUs (Intel Xeon)."]}}